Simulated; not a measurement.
{"formula": "C12H9Cl3INO", "space_group": "P-1", "property": "refractive index and optical absorption", "method": {"name": "r²SCAN+rVV10 by independent particles, moved to HSE06's gap, without excitons, local fields, phonons or spin–orbit coupling", "program": "dft", "known_error": "In our tests on three crystals of molecules or rare-gas atoms the refractive index was 6 to 9% too high, partly because their relaxed cells are denser than the measured ones."}, "notes": ["Local fields, which are strong in a molecule or a molecular ion, would lower the index most along its bonds, and can halve the birefringence, though they hardly changed a carbonate's. If p, d or f levels of I form a band edge, spin–orbit coupling mixes them, which can brighten a weak or forbidden transition, though not one that parity forbids, and can shrink the spread between polarisations.", "The onsets rest on HSE06's gap, which is too narrow in such crystals, and leave out excitons, which lower a real edge and so take back much of that error, or reverse it. In our two tests, that gap lay 0.3 and 0.4 eV above the measured edge of absorption.", "Coordinates of k are in the reciprocal axes of the conventional cell.", "The remaining notes are on the crystal's structure and ground state.", "In a crystal of molecules, the gap in r²SCAN+rVV10 was typically 35 to 45% narrower than by G₀W₀ in our tests."], "values": {"refractive_index_at_long_wavelengths": 1.82, "electronic_permittivity": 3.31, "refractive_index_at_589_nm": 1.87, "refractive_index_at_589_nm_by_polarisation": {"at 20° from a": 1.75, "at 34° from b": 1.83, "at 36° from c": 2.02}, "birefringence_at_long_wavelengths": 0.24, "birefringence_at_589_nm": 0.27, "abbe_number": 22, "onset_of_direct_absorption_at_1_per_μm_eV": 4.21, "onset_above_band_gap_eV": 0.06, "onset_of_direct_absorption_at_10_per_μm_eV": 4.57, "direct_absorption_at_589_nm_per_μm": 0, "efficiency_of_an_ideal_solar_cell_0.5_μm_thick_by_direct_absorption_percent": 0.0}, "structure": {"cell": {"a": 6.952, "b": 9.24, "c": 11.354, "alpha": 84.3, "beta": 79.21, "gamma": 77.04}, "sites": [["C", "2i", 0.045, 0.0975, 0.23], ["C", "2i", 0.0581, 0.7545, 0.944], ["C", "2i", 0.0672, 0.2114, 0.1414], ["C", "2i", 0.1015, 0.9842, 0.7694], ["C", "2i", 0.1414, 0.582, 0.5995], ["C", "2i", 0.145, 0.6579, 0.487], ["C", "2i", 0.2043, 0.8359, 0.9415], ["C", "2i", 0.2253, 0.9517, 0.8554], ["C", "2i", 0.2386, 0.4342, 0.6083], ["C", "2i", 0.248, 0.585, 0.3848], ["C", "2i", 0.3429, 0.3585, 0.5074], ["C", "2i", 0.3456, 0.4376, 0.3957], ["H", "2i", 0.0265, 0.1596, 0.4491], ["H", "2i", 0.0417, 0.6643, 0.0113], ["H", "2i", 0.0646, 0.6366, 0.6803], ["H", "2i", 0.1184, 0.0734, 0.7013], ["H", "2i", 0.1826, 0.2741, 0.139], ["H", "2i", 0.1772, 0.9641, 0.3587], ["H", "2i", 0.2497, 0.6431, 0.2971], ["H", "2i", 0.2944, 0.1011, 0.2989], ["H", "2i", 0.3382, 1.0162, 0.8545], ["O", "2i", 0.0512, 0.8009, 0.4725], ["N", "2i", 0.1604, 0.0706, 0.3225], ["I", "2i", 0.4032, 0.776, 0.0651], ["Cl", "2i", 0.2246, 0.3441, 0.7494], ["Cl", "2i", 0.462, 0.1746, 0.5196], ["Cl", "2i", 0.4717, 0.3511, 0.267]], "relaxed_in": "r²SCAN+rVV10", "starting_structure": "a measured one from the Crystallography Open Database"}, "ground_state": {"method": "r²SCAN+rVV10", "program": "dft", "energy_above_hull_meV_per_atom": 273, "magnetic_order": "none"}, "notes_on_the_results": {"notes": ["Every transition is moved up by 0.77 eV, which makes the least direct gap 4.18 eV, as in HSE06. The band gap in HSE06 is 4.15 eV, and without phonons nothing is absorbed between the two.", "The transition across r²SCAN+rVV10's least direct gap, at the zone-boundary point k = (0, 0, 0.5), is forbidden or nearly so: its Kane energy 2|p|²/m is under 0.01 eV. The first transition at that point whose mean Kane energy is 1 eV or more lies 0.64 eV higher.", "Some polarisation reaches 1 per μm at 4.19 eV, and at 4.40 eV all of them do, a spread of 0.21 eV. The first polarisation lies at 17° from c and the last at 48° from a, 73° apart. In between, the strongest absorption falls back to 1.1 per μm, at 4.30 eV.", "Up to 11 eV, the mean ε₂, smoothed by 0.1 eV, has peaks of 5.9 at 5.4 eV and 2.3 at 7.8 eV."]}, "run_times": {"this_property": ["HSE06 single point with band energies (54 atoms, 12 k-points, bands at 6 k-points): 42 s on 32 vCPUs (Intel Xeon).", "r²SCAN+rVV10 single point with independent-particle optics (54 atoms, 30 k-points, 259 bands, k·p interpolation between the k-points): 90 s on 16 vCPUs (Intel Xeon).", "r²SCAN+rVV10 single point with independent-particle optics (54 atoms, 30 k-points, 1 k-point for the optics, 82 empty bands): 49 s on 16 vCPUs (Intel Xeon).", "Together these used 59 vCPU-minutes."]}}